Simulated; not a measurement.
{"film": "amorphous In–Ga oxide (In:Ga = 1:5)", "defect": "an oxygen vacancy", "method": "Plane-wave PAW DFT in VASP 6.6.1, with the potentials In_d, Ga_d_GW, Zn, O and H, at 450 eV, in a periodic amorphous cell of about 72 metal atoms, made self-consistent at the one k-point (¼, ¼, ¼). Each run begins with a rough one in PBEsol, which in a charged cell gives a BRMIX warning, as it starts from neutral atoms. Every run is a single point at a structure that r²SCAN relaxed in our DFT code, in a cell that a learned potential had quenched. A defect's structure is a minimum from a search about one site. It needn't be the lowest there, nor its charge the stable one. The cell has one defect for about 100 O, and a uniform background cancels any charge. Its O are matched to the perfect film's by the least movement, which also names any vacant site, and a distance from the defect is from the nearest of that site and its H. r²SCAN and LAK are meta-GGAs, and HSE06 is a screened hybrid. A hyperfine coupling, as ESR or ENDOR sees it, is between the cell's one unpaired electron and a nucleus, with the atoms at rest, scalar relativity and no spin–orbit coupling. It has an isotropic (Fermi contact) part and a dipolar one, and its principal values include both. The core's polarisation is included for O, and left out for the metals. The nuclear g-factors are 5.586 for ¹H, −0.758 for ¹⁷O, 1.231 for ¹¹⁵In, 1.344 for ⁶⁹Ga and 0.350 for ⁶⁷Zn, from PySCF's table. An atom's spin is that within its own sphere, so the atoms' spins add up to less than one, and H's small sphere holds only about 37% of a neutral H atom's. The spread is the share of the atoms over which the spin lies, by the participation ratio of their spins' sizes. The pattern's standard deviation is that in field of all the ESR lines together, resolved splittings included, from the couplings of all the cell's In, Ga and H, taken as those isotopes, over all directions, at a g of 2 and in a much greater field. It isn't one line's width, and where one nucleus gives most of it, ESR may see separate lines. In, Ga and Zn count as bonded to O within 2.65, 2.35 and 2.5 Å, and to H within 2.45, 2.2 and 2.25, and H to O within 1.3.", "film's_making": "The film is modelled by 8 cubic, periodic and stoichiometric cells of 180 atoms, with no surface and no hydrogen of their own. A learned potential cooled each from a melt, at 10 K/ps from 1,900 to 700 K, at no pressure. r²SCAN relaxed the cells to zero pressure, though a cube keeps a shear stress of about 1 GPa, and aged them: it put a vacancy (neutral, and +2) or a proton at each O, or a hydride beside each metal atom, relaxed, undid that and relaxed again, and kept any form that was over 0.04 eV lower with no O–O or metal–metal bond. A wider search can still find lower ones. A sputtered or ALD film isn't made so, and its structure may differ.", "known_errors": "Such a form is almost never the stable one, and many sites have none. Of about 2,100, 99% lay over the mean of the two neighbouring charges in HSE06, and a neutral H atom by 1.7 to 3.2 eV. In eight small radicals in r²SCAN, each element's largest principal values were on average within 3% of those of PySCF with all electrons. In another, whose spin lies in a p orbital of O, r²SCAN's isotropic part there was 50% too large, and HSE06's 4%. At a Zn with spin in its d shell, the core's term that is left out can exceed the isotropic coupling. In six defects' cells in r²SCAN, four k-points moved the largest isotropic coupling by at most 3%, though in three the gap closed, so a larger cell, which wasn't tried, might not hold the electron so. LAK's and HSE06's values are at r²SCAN's structure, and would differ at their own. No second code has repeated a film.", "lab_check": "Against the largest principal values at ten nuclei, of interstitial Zn in ZnSe, H in CaF₂, muonium in MgO and the radicals ZnH, GaO and InO, HSE06's median miss was 5%, with eight within 30%, which passes our bars of 15% and three quarters. r²SCAN's was 5%, and LAK's 6%. But the only Ga and In among them, in GaO and InO, were 46 and 68% too small in HSE06, 30 and 44% in r²SCAN, and 10 and 12% in LAK. We found no measured coupling of a vacancy, or in a film.", "series": "Hyperfine couplings: oxygen vacancies in amorphous In–Ga oxide (In:Ga = 1:5)", "cell": {"name": "cell 7, site 80", "atoms_with_no_defect": "In12 Ga60 O108", "side_Å": 12.94, "film's_density_g/cm³": 5.5}, "charge": "+1", "metals_about_the_vacant_site_in_the_perfect_film": "Ga3", "atoms_within_4_Å_of_the_defect_or_described_below,_by_their_numbers_in_this_cell,_xyz_in_Å": "the vacant site: 0.00 0.00 0.00; Ga 69: -1.81 -0.21 -0.22; O 155: -1.02 0.73 -1.63; Ga 23: 0.10 2.01 -0.82; Ga 17: -0.47 -1.38 1.86; O 136: -0.65 2.51 0.77; O 119: 1.77 1.68 -1.40; O 78: 1.80 2.09 1.09; O 135: -0.07 -0.05 3.03; O 150: -2.76 0.96 0.82; O 171: 1.13 -2.22 1.81; O 105: 0.12 -1.44 -2.82; O 131: -2.57 -1.78 -0.67; O 124: 2.40 -2.15 -0.69; Ga 24: 1.87 -1.64 -2.37; Ga 45: 0.42 2.45 2.41; Ga 21: -0.60 0.17 -3.49; O 132: 3.58 -0.28 1.42; Ga 41: -2.49 2.92 0.65; O 116: -0.32 3.54 -1.83; In 4: 1.70 -3.82 0.67; Ga 60: -4.63 0.90 1.08", "about_this_form": ["A wider search in r²SCAN has since found a lower form at this site and charge."], "electrons": "one more than O²⁻, OH⁻, H⁻ and H₂ need", "spin's_spread": {"r²SCAN": 0.043, "LAK": 0.043, "HSE06": 0.038}, "atom_with_the_most_spin_in_its_sphere": {"r²SCAN": "Ga 17", "LAK": "Ga 17", "HSE06": "Ga 17"}, "nuclei,_which_are_any_H_and_the_atoms_with_the_most_spin_or_contact_density": [{"nucleus": "⁶⁹Ga of atom 17", "neighbours": "O at 1.81, 1.82 and 1.84 Å; nearest metal Ga at 2.74 Å", "from_the_defect_Å": 2.36, "in_the_perfect_film": "O at 1.86, 1.89, 1.98, 1.99 and 2.00 Å; nearest metal Ga at 3.17 Å", "moved_from_there_Å": 2.04, "spin_in_s,_p_and_d": {"r²SCAN": "0.059 0.102 0.012", "LAK": "0.060 0.100 0.012", "HSE06": "0.063 0.108 0.014"}, "isotropic_coupling_MHz": {"r²SCAN": 1089, "LAK": 1114, "HSE06": 1134}, "principal_values_MHz": {"r²SCAN": [1019, 1023, 1225], "LAK": [1040, 1043, 1258], "HSE06": [1061, 1064, 1276]}}, {"nucleus": "⁶⁹Ga of atom 69", "neighbours": "O at 1.81, 1.82 and 1.87 Å; nearest metal Ga at 2.74 Å", "from_the_defect_Å": 1.84, "in_the_perfect_film": "O at 1.81, 1.85, 1.87 and 1.94 Å; nearest metal Ga at 2.70 Å", "moved_from_there_Å": 0.24, "spin_in_s,_p_and_d": {"r²SCAN": "0.037 0.069 0.020", "LAK": "0.036 0.067 0.020", "HSE06": "0.039 0.075 0.021"}, "isotropic_coupling_MHz": {"r²SCAN": 677, "LAK": 661, "HSE06": 699}, "principal_values_MHz": {"r²SCAN": [623, 626, 782], "LAK": [604, 607, 773], "HSE06": [642, 645, 810]}}, {"nucleus": "¹⁷O of atom 131", "neighbours_(and_how_many_O_each_metal_has)": "Ga at 1.81 Å (3 O), Ga at 1.89 Å (4 O), In at 2.12 Å (6 O)", "from_the_defect_Å": 3.2, "in_the_perfect_film": "Ga at 1.81 Å (4 O), Ga at 1.88 Å (4 O), In at 2.12 Å (6 O)", "moved_from_there_Å": 0.09, "spin_in_s,_p_and_d": {"r²SCAN": "0.006 0.076 0.000", "LAK": "0.006 0.078 0.000", "HSE06": "0.006 0.071 0.000"}, "isotropic_coupling_MHz": {"r²SCAN": -47.9, "LAK": -52.3, "HSE06": -46.4}, "principal_values_MHz": {"r²SCAN": [-32.2, -32.8, -78.6], "LAK": [-37.2, -37.8, -81.7], "HSE06": [-31.7, -32.1, -75.5]}}, {"nucleus": "¹⁷O of atom 135", "neighbours_(and_how_many_O_each_metal_has)": "Ga at 1.82 Å (3 O), Ga at 2.04 Å (5 O), In at 2.14 Å (5 O)", "from_the_defect_Å": 3.03, "in_the_perfect_film": "Ga at 1.98 Å (5 O), Ga at 1.99 Å (5 O), In at 2.08 Å (4 O)", "moved_from_there_Å": 0.63, "spin_in_s,_p_and_d": {"r²SCAN": "0.004 0.060 0.000", "LAK": "0.004 0.062 0.000", "HSE06": "0.004 0.057 0.000"}, "isotropic_coupling_MHz": {"r²SCAN": -33.2, "LAK": -36.5, "HSE06": -31.2}, "principal_values_MHz": {"r²SCAN": [-20.9, -21.3, -57.4], "LAK": [-24.6, -25.2, -59.9], "HSE06": [-19.5, -19.8, -54.2]}}, {"nucleus": "⁶⁹Ga of atom 60", "neighbours": "O at 1.88, 1.89, 1.89, 1.93 and 2.06 Å; nearest metal Ga at 2.97 Å", "from_the_defect_Å": 4.84, "in_the_perfect_film": "O at 1.90, 1.90, 1.90, 1.93 and 2.04 Å; nearest metal Ga at 2.94 Å", "moved_from_there_Å": 0.08, "spin_in_s,_p_and_d": {"r²SCAN": "0.001 0.001 0.001", "LAK": "0.001 0.001 0.001", "HSE06": "0.001 0.001 0.001"}, "isotropic_coupling_MHz": {"r²SCAN": 18.5, "LAK": 16.4, "HSE06": 16.3}, "principal_values_MHz": {"r²SCAN": [16.7, 17.3, 21.5], "LAK": [14.6, 15.2, 19.5], "HSE06": [14.6, 15.1, 19.2]}}, {"nucleus": "¹¹⁵In of atom 4", "neighbours": "O at 2.05, 2.10, 2.12, 2.18 and 2.27 Å; nearest metal Ga at 3.00 Å", "from_the_defect_Å": 4.24, "in_the_perfect_film": "O at 2.06, 2.10, 2.12, 2.15 and 2.33 Å; nearest metal Ga at 2.94 Å", "moved_from_there_Å": 1.04, "spin_in_s,_p_and_d": {"r²SCAN": "-0.001 0.000 0.000", "LAK": "-0.001 -0.001 0.000", "HSE06": "-0.001 0.000 0.000"}, "isotropic_coupling_MHz": {"r²SCAN": -15.8, "LAK": -18.9, "HSE06": -13.1}, "principal_values_MHz": {"r²SCAN": [-15.4, -15.8, -16.2], "LAK": [-18.4, -18.8, -19.4], "HSE06": [-12.8, -13.1, -13.4]}}], "ESR_pattern's_standard_deviation_mT": {"whole": {"r²SCAN": 51.5, "LAK": 52.1, "HSE06": 53.5}, "without_the_nucleus_that_adds_most": {"r²SCAN": 27.3, "LAK": 26.7, "HSE06": 28.2}}, "run_times": ["r²SCAN single point with spin, and hyperfine couplings, in VASP (179 atoms): 1,744 s on 16 vCPUs (Intel Xeon).", "LAK single point with spin, and hyperfine couplings, in VASP (179 atoms): 2,307 s on 16 vCPUs (AMD EPYC).", "HSE06 single point with spin, and hyperfine couplings, in VASP (179 atoms): 4,125 s on 32 vCPUs (AMD EPYC)."]}